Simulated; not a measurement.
{"film": "amorphous In–Ga–Zn oxide (In:Ga:Zn = 1:3:6)", "defect": "an oxygen vacancy", "method": "Plane-wave PAW DFT in VASP 6.6.1, with the potentials In_d, Ga_d_GW, Zn, O and H, at 450 eV, in a periodic amorphous cell of about 72 metal atoms, made self-consistent at the one k-point (¼, ¼, ¼). Each run begins with a rough one in PBEsol, which in a charged cell gives a BRMIX warning, as it starts from neutral atoms. Every run is a single point at a structure that r²SCAN relaxed in our DFT code, in a cell that a learned potential had quenched. A defect's structure is a minimum from a search about one site. It needn't be the lowest there, nor its charge the stable one. The cell has one defect for about 100 O, and a uniform background cancels any charge. Its O are matched to the perfect film's by the least movement, which also names any vacant site, and a distance from the defect is from the nearest of that site and its H. The O K edge is the absorption of X-rays by one O's 1s electron, in the dipole approximation, as the mean of three polarisations. The cell is made self-consistent, without spin, with a whole 1s electron or half of one taken from that O and from the cell, in the meta-GGA r²SCAN or LAK. With that density held, the empty levels are found at four special k-points. A line's energy is its level, plus the cost in total energy of the whole hole in the same functional, plus one constant for each method, which puts crystalline ZnO's highest peak at 537.6 eV, the median of seven published spectra, which span 1.1 eV. Lines are Gaussians, 1 eV wide at half height, and there are no vibrations or excitations of a second electron. Everything is for 528 to 548 eV. The edge is where the cross-section first reaches 0.25 Mb, the mean energy is weighted by it, and a peak is a maximum that stands out by 3% of the highest. An initial-state shift is the depth of r²SCAN's 1s level with no hole, less the mean in the perfect cell. For that, the levels of the half of the atoms that lie furthest from the defect are aligned with the perfect cell's. The O is the hydroxyl's, or at a vacancy the one within 4 Å whose level the vacancy changes most, up or down. It's compared with the O at the same site of the perfect film. A film's spectrum would be the mean over all its O. The initial-state shifts aren't corrected for the charged defect's periodic images or background. In, Ga and Zn count as bonded to O within 2.65, 2.35 and 2.5 Å, and to H within 2.45, 2.2 and 2.25, and H to O within 1.3.", "film's_making": "The film is modelled by 8 cubic, periodic and stoichiometric cells of 154 atoms, with no surface and no hydrogen of their own. A learned potential cooled each from a melt, at 10 K/ps from 1,900 to 700 K, at no pressure. r²SCAN relaxed the cells to zero pressure, though a cube keeps a shear stress of about 1 GPa, and aged them: it put a vacancy (neutral, and +2) or a proton at each O, or a hydride beside each metal atom, relaxed, undid that and relaxed again, and kept any form that was over 0.04 eV lower with no O–O or metal–metal bond. A wider search can still find lower ones. A sputtered or ALD film isn't made so, and its structure may differ.", "known_errors": "At three sites in r²SCAN with a whole hole, a 3×3×3 mesh in place of the four k-points changed the cross-section by 1% on average, and moved the edge and peaks by at most 0.1 eV, though a faint peak can come or go. No larger cell was tried, and no second code has repeated a spectrum.", "lab_check": "Six measured peaks of crystalline β-Ga₂O₃, In₂O₃ and Mg(OH)₂ were compared with our nearest ones. On the scale that we had fixed beforehand, from the highest peaks of ZnO and MgO, r²SCAN's with a whole hole were 1.0 eV off on average, or 30% of the peaks' spacing, which misses our bar of 15%. That matched different peaks of MgO, so after seeing the spectra we set the scale here on ZnO alone. On it the miss is 0.5 eV (15%) with a whole hole in either functional, which is no fresh test. Half a hole does as well on the oxides, but gives no separate first peak in the hydroxide. The heights weren't checked, and we found no measured spectrum of a film like these or of a defect.", "series": "O K edges: oxygen vacancies in amorphous In–Ga–Zn oxide (In:Ga:Zn = 1:3:6)", "cell": {"name": "cell 6, site 112, from a later search", "atoms_with_no_defect": "In7 Ga21 Zn42 O84", "side_Å": 12.43, "film's_density_g/cm³": 5.44}, "charge": "+2", "metals_about_the_vacant_site_in_the_perfect_film": "GaZn2", "atoms_within_4_Å_of_the_defect_or_described_below,_by_their_numbers_in_this_cell,_xyz_in_Å": "the vacant site: 0.00 0.00 0.00; O 111: 1.38 -0.88 -1.11; O 86: -1.21 0.55 1.62; Zn 44: 0.76 2.06 -0.58; Zn 33: 0.12 -0.56 2.36; O 103: -0.67 -2.18 -1.68; O 97: 2.44 1.47 0.06; Zn 69: 0.93 -2.65 -0.53; Ga 27: -2.29 -1.63 -0.95; O 84: 0.33 -2.68 1.27; O 149: -2.57 0.11 -1.52; Ga 23: 2.99 -0.15 -0.67; Ga 13: 0.54 -1.13 -2.81; O 95: -0.51 3.17 0.24; Zn 63: -1.26 2.44 1.91; O 87: -2.80 -1.66 0.84; Ga 8: -2.99 0.07 1.57; O 107: 1.92 -1.04 2.98; O 127: 0.28 0.45 -3.79; Zn 64: -1.83 0.43 -3.35; O 78: 1.11 2.89 -2.28; O 150: -0.99 -1.77 3.40", "about_this_form": ["The film doesn't go back once this defect is undone, so its changes include a lasting rearrangement."], "O": "atom 87", "is": "the most changed O within 4 Å", "neighbours_(and_how_many_O_each_metal_has)": "Ga at 1.86 Å (4 O), Ga at 1.89 Å (4 O), In at 2.17 Å (7 O)", "from_the_defect_Å": 3.36, "in_the_perfect_film": "Ga at 1.82 Å (4 O), Ga at 1.95 Å (5 O), In at 2.12 Å (6 O)", "moved_from_there_Å": 0.5, "initial-state_shift_in_r²SCAN_eV": 0.56, "of_which_the_change_from_the_perfect_film_eV": 0.9, "absorption_in_the_perfect_film": {"cross-section_in_Mb_at_every_0.5_eV_from_528_eV": {"r²SCAN, whole hole": "0.00 0.00 0.00 0.00 0.00 0.00 0.02 0.06 0.13 0.26 0.52 0.85 0.99 1.00 1.03 0.94 0.76 0.62 0.59 0.64 0.74 0.79 0.81 0.86 0.86 0.74 0.58 0.48 0.41 0.35 0.38 0.42 0.41 0.37 0.35 0.33 0.30 0.29 0.31 0.32 0.31", "r²SCAN, half a hole": "0.00 0.00 0.00 0.00 0.00 0.02 0.04 0.08 0.15 0.26 0.47 0.67 0.79 0.97 1.11 1.02 0.81 0.70 0.69 0.77 0.86 0.90 0.99 1.11 1.09 0.94 0.80 0.68 0.53 0.48 0.52 0.53 0.49 0.46 0.44 0.39 0.36 0.36 0.37 0.36 0.34", "LAK, whole hole": "0.00 0.00 0.00 0.00 0.00 0.01 0.02 0.06 0.13 0.26 0.49 0.79 0.96 1.04 1.03 0.90 0.72 0.58 0.56 0.61 0.72 0.76 0.78 0.83 0.82 0.72 0.58 0.48 0.41 0.36 0.38 0.42 0.40 0.36 0.35 0.32 0.29 0.29 0.30 0.31 0.30"}, "peaks_in_eV_(and_Mb)": {"r²SCAN, whole hole": "534.9 (1.03), 539.7 (0.87), 543.6 (0.43)", "r²SCAN, half a hole": "535.1 (1.11), 539.7 (1.12), 543.3 (0.54)", "LAK, whole hole": "534.7 (1.05), 539.7 (0.84), 543.6 (0.42)"}, "edge_eV": {"r²SCAN, whole hole": 532.47, "r²SCAN, half a hole": 532.46, "LAK, whole hole": 532.47}, "mean_energy_eV": {"r²SCAN, whole hole": 538.73, "r²SCAN, half a hole": 539.11, "LAK, whole hole": 538.75}}, "absorption_with_the_defect": {"cross-section_in_Mb_at_every_0.5_eV_from_528_eV": {"r²SCAN, whole hole": "0.00 0.00 0.00 0.00 0.00 0.00 0.00 0.02 0.08 0.18 0.36 0.72 1.17 1.43 1.36 1.09 0.91 0.81 0.69 0.66 0.79 0.93 0.84 0.68 0.52 0.40 0.34 0.34 0.34 0.32 0.31 0.28 0.26 0.30 0.36 0.38 0.39 0.37 0.34 0.33 0.33", "r²SCAN, half a hole": "0.00 0.00 0.00 0.00 0.00 0.00 0.01 0.04 0.10 0.18 0.33 0.57 0.85 1.10 1.33 1.43 1.25 0.97 0.80 0.83 0.99 1.12 1.15 1.02 0.76 0.54 0.48 0.48 0.45 0.41 0.36 0.31 0.33 0.38 0.42 0.46 0.45 0.41 0.38 0.37 0.38", "LAK, whole hole": "0.00 0.00 0.00 0.00 0.00 0.00 0.01 0.03 0.08 0.18 0.36 0.69 1.13 1.42 1.35 1.08 0.92 0.77 0.65 0.62 0.75 0.88 0.79 0.64 0.51 0.41 0.35 0.34 0.33 0.31 0.29 0.27 0.25 0.29 0.34 0.36 0.38 0.38 0.35 0.33 0.33"}, "peaks_in_eV_(and_Mb)": {"r²SCAN, whole hole": "534.6 (1.44), 538.5 (0.93), 545.9 (0.39)", "r²SCAN, half a hole": "535.4 (1.43), 538.9 (1.15), 545.6 (0.46)", "LAK, whole hole": "534.6 (1.44), 538.5 (0.88), 546.2 (0.39)"}, "edge_eV": {"r²SCAN, whole hole": 532.74, "r²SCAN, half a hole": 532.77, "LAK, whole hole": 532.73}, "mean_energy_eV": {"r²SCAN, whole hole": 538.46, "r²SCAN, half a hole": 538.81, "LAK, whole hole": 538.45}}, "change_from_the_perfect_film_eV": {"edge": {"r²SCAN, whole hole": 0.26, "r²SCAN, half a hole": 0.31, "LAK, whole hole": 0.25}, "mean energy": {"r²SCAN, whole hole": -0.28, "r²SCAN, half a hole": -0.31, "LAK, whole hole": -0.3}}, "run_times": ["r²SCAN ground state, with core levels and field gradients, in VASP, 2 runs (153 to 154 atoms): 322 to 434 s each on 16 vCPUs (Intel Xeon).", "r²SCAN single point with a core hole, and its absorption at that density, in VASP, 2 runs (153 to 154 atoms): 1,308 to 2,036 s each on 16 vCPUs (AMD EPYC, Intel Xeon).", "r²SCAN single point with half a core hole, and its absorption at that density, in VASP, 2 runs (153 to 154 atoms): 1,318 to 2,694 s each on 16 vCPUs (Intel Xeon).", "LAK single point with a core hole, and its absorption at that density, in VASP, 2 runs (153 to 154 atoms): 1,790 to 2,563 s each on 16 vCPUs (AMD EPYC).", "LAK ground state, with core levels and field gradients, in VASP, 2 runs (153 to 154 atoms): 543 to 616 s each on 16 vCPUs (AMD EPYC, Intel Xeon)."]}